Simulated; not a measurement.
{"formula": "Ca2Rh4Ga3Ge", "space_group": "P-4m2", "property": "Bader charges", "method": {"name": "r²SCAN, with Bader's analysis of the density", "program": "our DFT code", "known_error": "In our tests on over 100 crystals, our DFT code's and VASP's mean charges of an element differed by 0.01 e in the median, and by about 0.3 e at most, in perchlorates, where our DFT code's match a calculation with all the electrons."}, "notes": ["Sites are numbered by element in the order of the structure's list, and are given only where an element's atoms differ by 0.05 e or more.", "A Bader charge is not an oxidation state: in a salt it's usually smaller, and in an alloy it also counts how the atoms share the space.", "Our own script averages the atoms' charges, and gives any maximum of the density on a bond between two like atoms of a non-metal or metalloid to those atoms.", "Electrons between the atoms, as in an electride, count as an atom's unless the density has a maximum there."], "values": {"mean_charges_e": {"Ca": 1.45, "Rh": -0.95, "Ga": 0.28, "Ge": 0.09}, "charges_of_unlike_sites_e": {"Rh1": -0.85, "Rh2": -0.85, "Rh3": -1.06, "Ga1": 0.35, "Ga2": 0.24}, "mean_basin_volumes_Å3": {"Ca": 13.5, "Rh": 22.3, "Ga": 15.5, "Ge": 17.9}}, "structure": {"cell": {"a": 4.327, "c": 9.646}, "sites": [["Ca", "2g", 0, 0.5, 0.2372], ["Rh", "1a", 0, 0, 0], ["Rh", "1b", 0.5, 0.5, 0], ["Rh", "2g", 0, 0.5, 0.6216], ["Ga", "1c", 0.5, 0.5, 0.5], ["Ga", "2g", 0, 0.5, 0.8775], ["Ge", "1d", 0, 0, 0.5]], "relaxed_in": "r²SCAN", "starting_structure": "a calculated one from the Alexandria database"}, "ground_state": {"method": "r²SCAN", "program": "our DFT code", "energy_above_hull_meV_per_atom": 51, "magnetic_order": "none"}, "run_times": {"this_property": ["Our DFT code, r²SCAN single point with Bader charges (10 atoms, 486 k-points): 54 s on 4 vCPUs (AMD EPYC)."]}}